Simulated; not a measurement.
{"material": "amorphous Al₂Hf₂O₇ on InGaAs₂", "family": "amorphous insulators on silicon, germanium and other cubic channels", "design": {"channel": "InGaAs2", "host": "Al", "guest": "Hf", "share": 0.5, "nitrogen": 0}, "what": "one periodic stack of amorphous Al₂Hf₂O₇ and InGaAs₂(001), with two interfaces", "formula": "Al28Ga24Hf28In24As40O110", "method": "A stack is periodic, with two abrupt interfaces on InGaAs₂(001), and has no native oxide, interlayer, hydrogen or fixed charge. Both of the channel's faces end in Ga and In. The insulator has just enough extra anions to take the electrons of the faces' cut bonds. The channel is an unstrained, ordered cell of eight atoms, and not a random alloy. The insulator was melted and quenched between the faces by the learned potential PET-MAD, with every mass set to 25 u, under restraints that keep the channel whole, its back bonds free of anions, the anions apart and the film unpolarised. Then r²SCAN relaxed it for up to about eight steps at one k-point, with the channel's inner planes held, and lined up the two sides by the potentials at their atoms. The insulator's edges are medians over 6 cells of the glass alone, which PET-MAD quenched and r²SCAN relaxed. They are from PBE0 with 1/ε∞ of exact exchange, in one snapshot of PET-MAD's zero-point and 300 K vibrations. The channel's edges are HSE06's at r²SCAN's lattice, with the valence edge raised as spin–orbit coupling raises r²SCAN's. The code is our DFT code, but for the channel's lattice and spin–orbit shift and the glass's ε∞, which are VASP's.", "check_against_measurements": {"summary": "This method failed its check, against internal photoemission from one group on 12 channels and photoemission from seven groups on silicon. Between channels, a change in the insulator's conduction edge over the channel's valence edge was 0.68 eV off (root mean square), where 0.5 was allowed and predicting no change gives 0.70. A change of insulator was 0.69 eV off for electrons, against 0.64, and 0.87 for holes, against 0.92. Without silica, both were about twice as far off as predicting no change. Against internal photoemission, the conduction edges of insulators other than silica lay 0.5 eV too low on silicon, on average, and 0.5 eV too high on germanium. Barriers for holes were 0.7 eV too high on average, and Al₂O₃'s and HfO₂'s on silicon 0.9 to 2.3 eV too high. Nine of the alloy channels weren't compared, SiGe among them. The channel's gap, which the barrier for electrons subtracts, is unchecked, as are the density, the permittivity and the bonds.", "properties": {}}, "caveats": ["The potential feels no long-range field, and it sets where the ions near the interface end up, and so the interface's dipole. Melting eight pairs again in r²SCAN moved their mean barriers by up to 0.7 eV, and the standard errors leave that out.", "A stack has a gap if r²SCAN gives it over 0.3 eV at its one k-point. The others are averaged in, and the mean is unsound if they are the majority.", "By our own rule, a cell is partly crystallised if its cations' strongest Bragg peak is over half a perfect crystal's. Glassy ones have 0.15 to 0.4 of it, and some lie between.", "The hybrid's gaps of these glasses can miss those of real films by about 2 eV either way. Silica's is 9.9 eV against a measured 8.9 (Afanas'ev and Stesmans, 2000)."], "against_photoemission": "This very pair wasn't compared. In the check's Al₂O₃ on InGaAs₂, the insulator's conduction edge over the channel's valence edge is 0.27 eV below one group's measured value, and the barrier for holes is 1.33 eV above what follows from that group's gap of the insulator. In the check's HfO₂ on InGaAs₂, the insulator's conduction edge over the channel's valence edge is within 0.1 eV of one group's measured value, and the barrier for holes is 0.55 eV above what follows from that group's gap of the insulator. This design may miss by another amount.", "this_stack": {"electron_barrier_ev": 3.041, "hole_barrier_ev": 3.081, "r2scan_gap_at_one_k_point_ev": 1.381}, "mean_of_all_stacks": {"electron_barrier_ev": 3.043, "hole_barrier_ev": 3.079, "percent_with_a_gap": 100.0}, "partly_crystallised": false, "strongest_bragg_peak_of_the_cations": 0.173, "mean_atom_of_the_channel_faces": {"bonds_to_insulator_anions": 2.25, "bonds_to_insulator_cations": 0.125, "bonds_along_the_face": 0.0, "share_with_under_four_bonds": 0.062}, "largest_force_left_ev_angstrom": 0.128, "quench_ps": 13.8, "structure_from_learned_potential": {"lattice_angstrom": [[11.782, 0.0, 0.0], [0.0, 11.782, 0.0], [0.0, 0.0, 31.815]], "sites_fractional": [["Ga", 0.9888, 0.0107, 0.4514], ["In", 0.2384, 0.2336, 0.4761], ["Ga", 0.9772, 0.4505, 0.4653], ["In", 0.2601, 0.8046, 0.4814], ["Ga", 0.5105, 0.9922, 0.4548], ["In", 0.7226, 0.2473, 0.4711], ["Ga", 0.4577, 0.4834, 0.4403], ["In", 0.7869, 0.765, 0.4693], ["As", 0.1111, 0.3535, 0.4177], ["As", 0.3798, 0.1251, 0.419], ["As", 0.1179, 0.8723, 0.4184], ["As", 0.3682, 0.6541, 0.4185], ["As", 0.6098, 0.3666, 0.4138], ["As", 0.8699, 0.1442, 0.414], ["As", 0.6223, 0.8531, 0.4164], ["As", 0.8976, 0.6196, 0.4228], ["Ga", 0.9965, 0.2463, 0.3679], ["In", 0.249, 0.9994, 0.371], ["Ga", 0.0027, 0.747, 0.3717], ["In", 0.2433, 0.4993, 0.373], ["Ga", 0.4933, 0.2439, 0.3687], ["In", 0.7479, 0.9974, 0.3719], ["Ga", 0.4987, 0.747, 0.369], ["In", 0.753, 0.5043, 0.3727], ["As", 0.1151, 0.125, 0.324], ["As", 0.385, 0.375, 0.324], ["As", 0.1151, 0.625, 0.324], ["As", 0.385, 0.875, 0.324], ["As", 0.6151, 0.125, 0.324], ["As", 0.885, 0.375, 0.324], ["As", 0.6151, 0.625, 0.324], ["As", 0.885, 0.875, 0.324], ["Ga", 0.0, 0.0, 0.2777], ["In", 0.25, 0.25, 0.2777], ["Ga", 0.0, 0.5, 0.2777], ["In", 0.25, 0.75, 0.2777], ["Ga", 0.5, 0.0, 0.2777], ["In", 0.75, 0.25, 0.2777], ["Ga", 0.5, 0.5, 0.2777], ["In", 0.75, 0.75, 0.2777], ["As", 0.1151, 0.375, 0.2314], ["As", 0.385, 0.125, 0.2314], ["As", 0.1151, 0.875, 0.2314], ["As", 0.385, 0.625, 0.2314], ["As", 0.6151, 0.375, 0.2314], ["As", 0.885, 0.125, 0.2314], ["As", 0.6151, 0.875, 0.2314], ["As", 0.885, 0.625, 0.2314], ["Ga", 0.0, 0.25, 0.1852], ["In", 0.25, 0.0, 0.1852], ["Ga", 0.0, 0.75, 0.1852], ["In", 0.25, 0.5, 0.1852], ["Ga", 0.5, 0.25, 0.1852], ["In", 0.75, 0.0, 0.1852], ["Ga", 0.5, 0.75, 0.1852], ["In", 0.75, 0.5, 0.1852], ["As", 0.1151, 0.125, 0.1389], ["As", 0.385, 0.375, 0.1389], ["As", 0.1151, 0.625, 0.1389], ["As", 0.385, 0.875, 0.1389], ["As", 0.6151, 0.125, 0.1389], ["As", 0.885, 0.375, 0.1389], ["As", 0.6151, 0.625, 0.1389], ["As", 0.885, 0.875, 0.1389], ["Ga", 0.0004, 0.9973, 0.0935], ["In", 0.2479, 0.2557, 0.0934], ["Ga", 0.0077, 0.5027, 0.0918], ["In", 0.2487, 0.7503, 0.0893], ["Ga", 0.503, 0.9931, 0.0925], ["In", 0.7558, 0.2466, 0.0945], ["Ga", 0.5062, 0.501, 0.0929], ["In", 0.7454, 0.7532, 0.0905], ["As", 0.1367, 0.3941, 0.0442], ["As", 0.3915, 0.1295, 0.0508], ["As", 0.1081, 0.8795, 0.043], ["As", 0.3919, 0.6177, 0.045], ["As", 0.6411, 0.3875, 0.0483], ["As", 0.8922, 0.1261, 0.0483], ["As", 0.6051, 0.8675, 0.0411], ["As", 0.8922, 0.6312, 0.0461], ["Ga", 0.0199, 0.256, 0.0086], ["In", 0.2242, 0.0424, 0.0085], ["Ga", 0.9871, 0.7586, 0.9937], ["In", 0.3129, 0.4719, 0.9883], ["Ga", 0.5226, 0.253, 0.0118], ["In", 0.7278, 0.025, 0.0077], ["Ga", 0.4922, 0.7183, 0.9871], ["In", 0.8117, 0.4697, 0.9993], ["O", 0.0927, 0.5337, 0.5847], ["O", 0.2663, 0.0426, 0.9448], ["O", 0.1068, 0.6287, 0.7844], ["O", 0.6573, 0.6437, 0.6707], ["O", 0.0959, 0.0705, 0.4903], ["O", 0.4105, 0.5989, 0.948], ["O", 0.2993, 0.8279, 0.8254], ["O", 0.9072, 0.3589, 0.5675], ["O", 0.024, 0.9957, 0.9451], ["O", 0.383, 0.5105, 0.5479], ["O", 0.0602, 0.1898, 0.5639], ["Al", 0.203, 0.4533, 0.8889], ["Al", 0.428, 0.339, 0.9216], ["O", 0.2379, 0.4228, 0.7611], ["O", 0.4037, 0.9303, 0.497], ["Al", 0.5556, 0.9987, 0.8584], ["Hf", 0.6773, 0.1212, 0.7216], ["Al", 0.2647, 0.0617, 0.7314], ["Al", 0.7372, 0.5289, 0.6455], ["Al", 0.6236, 0.8189, 0.5674], ["Hf", 0.4362, 0.7176, 0.8132], ["O", 0.6144, 0.4326, 0.6771], ["Al", 0.1194, 0.5124, 0.7449], ["O", 0.4849, 0.0582, 0.8135], ["O", 0.3566, 0.4151, 0.4766], ["Hf", 0.9961, 0.5282, 0.6414], ["O", 0.1246, 0.0763, 0.7172], ["Al", 0.0624, 0.169, 0.8492], ["O", 0.3485, 0.0207, 0.6848], ["Al", 0.1981, 0.908, 0.8583], ["Al", 0.0574, 0.2348, 0.6616], ["O", 0.846, 0.4441, 0.6684], ["O", 0.5038, 0.8245, 0.7661], ["Hf", 0.7245, 0.7643, 0.8032], ["O", 0.6848, 0.0763, 0.8648], ["O", 0.7898, 0.6002, 0.5395], ["Hf", 0.6137, 0.3876, 0.7422], ["O", 0.5158, 0.7232, 0.5684], ["Al", 0.562, 0.9624, 0.7788], ["O", 0.4474, 0.6957, 0.8775], ["O", 0.4274, 0.5591, 0.6342], ["Hf", 0.7675, 0.6767, 0.9203], ["O", 0.1134, 0.2062, 0.7977], ["O", 0.8529, 0.6094, 0.6211], ["O", 0.4759, 0.501, 0.7294], ["O", 0.6843, 0.4509, 0.6017], ["O", 0.6103, 0.8816, 0.828], ["O", 0.0968, 0.6809, 0.645], ["O", 0.7957, 0.1685, 0.5231], ["O", 0.2471, 0.3375, 0.537], ["Hf", 0.13, 0.6983, 0.5649], ["O", 0.6349, 0.0655, 0.4802], ["O", 0.007, 0.2679, 0.7154], ["Hf", 0.665, 0.1648, 0.9205], ["O", 0.8672, 0.4383, 0.8529], ["O", 0.0846, 0.678, 0.9626], ["O", 0.7593, 0.9867, 0.6962], ["Al", 0.8328, 0.7073, 0.5765], ["Hf", 0.8242, 0.0411, 0.8261], ["O", 0.1267, 0.1743, 0.9803], ["O", 0.1551, 0.8547, 0.5333], ["O", 0.4801, 0.9787, 0.9028], ["O", 0.4346, 0.6983, 0.6903], ["O", 0.0608, 0.3681, 0.6327], ["Al", 0.5246, 0.5888, 0.9072], ["O", 0.1504, 0.0537, 0.8699], ["O", 0.8481, 0.6256, 0.8076], ["O", 0.3913, 0.8117, 0.959], ["O", 0.0526, 0.4841, 0.8974], ["O", 0.3124, 0.1761, 0.7613], ["O", 0.1174, 0.9473, 0.6227], ["Al", 0.8935, 0.9488, 0.9301], ["O", 0.0479, 0.2312, 0.9012], ["Hf", 0.2857, 0.6562, 0.6596], ["Al", 0.0801, 0.6308, 0.9124], ["O", 0.7398, 0.8156, 0.5302], ["Hf", 0.4049, 0.8518, 0.7148], ["Al", 0.341, 0.5396, 0.7525], ["O", 0.6132, 0.6775, 0.9491], ["O", 0.7287, 0.796, 0.608], ["O", 0.8987, 0.8346, 0.6753], ["O", 0.5507, 0.8889, 0.6671], ["O", 0.2804, 0.3824, 0.9277], ["O", 0.946, 0.1584, 0.6404], ["Hf", 0.9913, 0.542, 0.8264], ["Hf", 0.0702, 0.8362, 0.6679], ["O", 0.5157, 0.2291, 0.9064], ["O", 0.6644, 0.5648, 0.884], ["O", 0.6136, 0.3703, 0.5207], ["O", 0.285, 0.694, 0.5959], ["Al", 0.456, 0.4264, 0.8319], ["O", 0.9021, 0.947, 0.8743], ["O", 0.4486, 0.3538, 0.9766], ["O", 0.8716, 0.8039, 0.9524], ["Al", 0.2539, 0.4888, 0.513], ["O", 0.3854, 0.2995, 0.8184], ["Hf", 0.7219, 0.509, 0.8269], ["Hf", 0.7659, 0.4391, 0.5434], ["Hf", 0.2544, 0.0516, 0.629], ["O", 0.9985, 0.6862, 0.871], ["O", 0.5972, 0.966, 0.5571], ["O", 0.235, 0.5643, 0.7082], ["Al", 0.5206, 0.5704, 0.6793], ["O", 0.8701, 0.8717, 0.8012], ["Al", 0.1212, 0.0988, 0.929], ["Hf", 0.4503, 0.3468, 0.5388], ["O", 0.2253, 0.607, 0.898], ["O", 0.0158, 0.5169, 0.7044], ["O", 0.5546, 0.2328, 0.7552], ["O", 0.7465, 0.7962, 0.7396], ["O", 0.8645, 0.9344, 0.4778], ["Al", 0.3312, 0.7102, 0.9158], ["O", 0.9101, 0.0154, 0.561], ["O", 0.9999, 0.4396, 0.7762], ["O", 0.2141, 0.6393, 0.5118], ["Hf", 0.0833, 0.3612, 0.5658], ["O", 0.9723, 0.7502, 0.5689], ["Al", 0.941, 0.8164, 0.8492], ["Hf", 0.8829, 0.9102, 0.7356], ["O", 0.2482, 0.8128, 0.6812], ["Hf", 0.886, 0.1811, 0.5842], ["Hf", 0.7567, 0.0028, 0.5217], ["O", 0.9161, 0.1687, 0.8389], ["Al", 0.4424, 0.1851, 0.7875], ["O", 0.7577, 0.4637, 0.7614], ["O", 0.2566, 0.8443, 0.9031], ["O", 0.7894, 0.761, 0.8663], ["O", 0.7717, 0.2866, 0.9126], ["O", 0.2578, 0.0472, 0.5645], ["O", 0.0883, 0.4493, 0.5075], ["O", 0.7005, 0.0346, 0.7778], ["O", 0.185, 0.3902, 0.8411], ["Hf", 0.6138, 0.3029, 0.6299], ["Hf", 0.4319, 0.0349, 0.5485], ["O", 0.6102, 0.643, 0.8077], ["Hf", 0.8914, 0.396, 0.7262], ["O", 0.1954, 0.1923, 0.6465], ["O", 0.8449, 0.535, 0.9383], ["O", 0.5804, 0.1598, 0.6687], ["O", 0.929, 0.347, 0.9741], ["O", 0.4267, 0.1827, 0.521], ["Hf", 0.0858, 0.0121, 0.5488], ["Al", 0.36, 0.9356, 0.9289], ["O", 0.3244, 0.6986, 0.7618], ["Al", 0.4179, 0.6225, 0.5825], ["O", 0.7528, 0.2746, 0.7221], ["O", 0.3942, 0.5465, 0.8079], ["O", 0.7279, 0.2154, 0.6024], ["O", 0.0846, 0.8532, 0.8276], ["O", 0.5911, 0.4083, 0.8089], ["Al", 0.0384, 0.1537, 0.7511], ["Al", 0.2363, 0.3076, 0.7972], ["O", 0.921, 0.0645, 0.7633], ["O", 0.5232, 0.0173, 0.7285], ["O", 0.477, 0.3044, 0.5967], ["O", 0.0509, 0.8437, 0.7335], ["Al", 0.4966, 0.0344, 0.6648], ["O", 0.4686, 0.4524, 0.8865], ["O", 0.8374, 0.3991, 0.4848], ["Hf", 0.9227, 0.3575, 0.9098], ["O", 0.7718, 0.0277, 0.9442], ["Hf", 0.1785, 0.7915, 0.7769], ["Hf", 0.7084, 0.8173, 0.6711], ["O", 0.6237, 0.1603, 0.9837], ["O", 0.43, 0.0434, 0.6133], ["O", 0.2804, 0.9246, 0.7531]]}, "structure_after_r2scan": {"lattice_angstrom": [[11.782, 0.0, 0.0], [0.0, 11.782, 0.0], [0.0, 0.0, 31.815]], "sites_fractional": [["Ga", 0.9783, 0.0011, 0.4509], ["In", 0.2555, 0.2445, 0.4747], ["Ga", 0.9727, 0.448, 0.4653], ["In", 0.2521, 0.803, 0.4819], ["Ga", 0.5048, 0.9907, 0.4547], ["In", 0.7285, 0.2415, 0.4675], ["Ga", 0.4538, 0.4831, 0.4418], ["In", 0.7776, 0.7603, 0.4692], ["As", 0.1092, 0.3501, 0.4184], ["As", 0.3789, 0.1252, 0.4177], ["As", 0.1133, 0.8682, 0.4181], ["As", 0.3642, 0.6525, 0.4189], ["As", 0.6057, 0.3661, 0.4152], ["As", 0.8687, 0.1387, 0.412], ["As", 0.6165, 0.8497, 0.4166], ["As", 0.8941, 0.6183, 0.4231], ["Ga", 0.9961, 0.2449, 0.3677], ["In", 0.2455, 0.997, 0.3715], ["Ga", 0.9999, 0.7444, 0.3715], ["In", 0.24, 0.4961, 0.3736], ["Ga", 0.4927, 0.2437, 0.3686], ["In", 0.7425, 0.9926, 0.3717], ["Ga", 0.4952, 0.7443, 0.3688], ["In", 0.7502, 0.5019, 0.3734], ["As", 0.1151, 0.125, 0.324], ["As", 0.385, 0.375, 0.324], ["As", 0.1151, 0.625, 0.324], ["As", 0.385, 0.875, 0.324], ["As", 0.6151, 0.125, 0.324], ["As", 0.885, 0.375, 0.324], ["As", 0.6151, 0.625, 0.324], ["As", 0.885, 0.875, 0.324], ["Ga", 0.0, 0.0, 0.2777], ["In", 0.25, 0.25, 0.2777], ["Ga", 0.0, 0.5, 0.2777], ["In", 0.25, 0.75, 0.2777], ["Ga", 0.5, 0.0, 0.2777], ["In", 0.75, 0.25, 0.2777], ["Ga", 0.5, 0.5, 0.2777], ["In", 0.75, 0.75, 0.2777], ["As", 0.1151, 0.375, 0.2314], ["As", 0.385, 0.125, 0.2314], ["As", 0.1151, 0.875, 0.2314], ["As", 0.385, 0.625, 0.2314], ["As", 0.6151, 0.375, 0.2314], ["As", 0.885, 0.125, 0.2314], ["As", 0.6151, 0.875, 0.2314], ["As", 0.885, 0.625, 0.2314], ["Ga", 0.0, 0.25, 0.1852], ["In", 0.25, 0.0, 0.1852], ["Ga", 0.0, 0.75, 0.1852], ["In", 0.25, 0.5, 0.1852], ["Ga", 0.5, 0.25, 0.1852], ["In", 0.75, 0.0, 0.1852], ["Ga", 0.5, 0.75, 0.1852], ["In", 0.75, 0.5, 0.1852], ["As", 0.1151, 0.125, 0.1389], ["As", 0.385, 0.375, 0.1389], ["As", 0.1151, 0.625, 0.1389], ["As", 0.385, 0.875, 0.1389], ["As", 0.6151, 0.125, 0.1389], ["As", 0.885, 0.375, 0.1389], ["As", 0.6151, 0.625, 0.1389], ["As", 0.885, 0.875, 0.1389], ["Ga", 0.9993, 0.9971, 0.0925], ["In", 0.247, 0.2564, 0.0931], ["Ga", 0.0058, 0.5035, 0.0915], ["In", 0.2471, 0.751, 0.0892], ["Ga", 0.5019, 0.9938, 0.0923], ["In", 0.7546, 0.248, 0.094], ["Ga", 0.5048, 0.5014, 0.0928], ["In", 0.7439, 0.7544, 0.0899], ["As", 0.1323, 0.3933, 0.0435], ["As", 0.3879, 0.1281, 0.0501], ["As", 0.1053, 0.8762, 0.0415], ["As", 0.3865, 0.6152, 0.0451], ["As", 0.6378, 0.3889, 0.0475], ["As", 0.8884, 0.1252, 0.0471], ["As", 0.5988, 0.8655, 0.0407], ["As", 0.891, 0.6319, 0.045], ["Ga", 0.0139, 0.2561, 0.007], ["In", 0.2192, 0.0427, 0.0079], ["Ga", 0.9852, 0.7551, 0.9905], ["In", 0.3043, 0.4691, 0.9878], ["Ga", 0.5172, 0.2541, 0.0117], ["In", 0.7208, 0.0251, 0.0079], ["Ga", 0.4812, 0.7149, 0.9863], ["In", 0.8071, 0.4712, 0.9984], ["O", 0.0811, 0.5316, 0.5845], ["O", 0.2582, 0.0386, 0.9443], ["O", 0.094, 0.6277, 0.7844], ["O", 0.6471, 0.6419, 0.6709], ["O", 0.0769, 0.0545, 0.4912], ["O", 0.3988, 0.5951, 0.9474], ["O", 0.29, 0.8318, 0.8248], ["O", 0.8993, 0.3548, 0.5665], ["O", 0.0169, 0.992, 0.9448], ["O", 0.3736, 0.5125, 0.5481], ["O", 0.0519, 0.1855, 0.5637], ["Al", 0.1896, 0.4331, 0.8869], ["Al", 0.4186, 0.3345, 0.9216], ["O", 0.226, 0.4212, 0.7666], ["O", 0.3957, 0.9332, 0.4966], ["Al", 0.5463, 0.9982, 0.8581], ["Hf", 0.6711, 0.1184, 0.7219], ["Al", 0.2536, 0.0577, 0.7301], ["Al", 0.7284, 0.5279, 0.646], ["Al", 0.6131, 0.8174, 0.5672], ["Hf", 0.4271, 0.7174, 0.8132], ["O", 0.6052, 0.4315, 0.6769], ["Al", 0.1094, 0.5079, 0.7464], ["O", 0.4769, 0.0575, 0.8129], ["O", 0.347, 0.4147, 0.4765], ["Hf", 0.9862, 0.5262, 0.6418], ["O", 0.1139, 0.0683, 0.7146], ["Al", 0.0694, 0.1912, 0.8489], ["O", 0.3396, 0.0193, 0.6839], ["Al", 0.1892, 0.9131, 0.8581], ["Al", 0.0465, 0.2325, 0.6605], ["O", 0.8368, 0.4439, 0.6693], ["O", 0.4929, 0.8234, 0.7649], ["Hf", 0.7127, 0.7666, 0.8034], ["O", 0.6772, 0.0747, 0.8638], ["O", 0.784, 0.5967, 0.5392], ["Hf", 0.606, 0.3858, 0.7417], ["O", 0.5047, 0.7222, 0.5686], ["Al", 0.5524, 0.9604, 0.7783], ["O", 0.4365, 0.6925, 0.8771], ["O", 0.4172, 0.5568, 0.6348], ["Hf", 0.7565, 0.6768, 0.92], ["O", 0.1069, 0.1947, 0.7927], ["O", 0.8434, 0.6091, 0.6214], ["O", 0.4661, 0.4979, 0.7299], ["O", 0.6801, 0.4479, 0.602], ["O", 0.5931, 0.8779, 0.8279], ["O", 0.0867, 0.677, 0.6467], ["O", 0.7917, 0.1642, 0.5209], ["O", 0.241, 0.3398, 0.5387], ["Hf", 0.1205, 0.6962, 0.5651], ["O", 0.6289, 0.0646, 0.4792], ["O", 0.9979, 0.2637, 0.7142], ["Hf", 0.6545, 0.1604, 0.9204], ["O", 0.8508, 0.4397, 0.8518], ["O", 0.0795, 0.6719, 0.9585], ["O", 0.7492, 0.983, 0.6954], ["Al", 0.8233, 0.7058, 0.5764], ["Hf", 0.8223, 0.0481, 0.8262], ["O", 0.1209, 0.1725, 0.9797], ["O", 0.1499, 0.8506, 0.534], ["O", 0.4717, 0.9749, 0.9026], ["O", 0.4238, 0.6945, 0.6911], ["O", 0.0516, 0.3661, 0.6326], ["Al", 0.514, 0.586, 0.9071], ["O", 0.146, 0.0606, 0.8698], ["O", 0.8318, 0.6278, 0.8059], ["O", 0.3798, 0.8065, 0.958], ["O", 0.0428, 0.4792, 0.8902], ["O", 0.3058, 0.1728, 0.7593], ["O", 0.1116, 0.9427, 0.6233], ["Al", 0.8854, 0.9478, 0.9299], ["O", 0.0331, 0.2306, 0.9039], ["Hf", 0.2744, 0.65, 0.6611], ["Al", 0.074, 0.6244, 0.9082], ["O", 0.7294, 0.8107, 0.53], ["Hf", 0.3961, 0.8501, 0.7136], ["Al", 0.3316, 0.5352, 0.7544], ["O", 0.6025, 0.6749, 0.9489], ["O", 0.7184, 0.7943, 0.6078], ["O", 0.8893, 0.8317, 0.6754], ["O", 0.5401, 0.8868, 0.6667], ["O", 0.2711, 0.3764, 0.9275], ["O", 0.9335, 0.1582, 0.6396], ["Hf", 0.9708, 0.5472, 0.8249], ["Hf", 0.0613, 0.834, 0.6689], ["O", 0.5052, 0.224, 0.9062], ["O", 0.6528, 0.5656, 0.8832], ["O", 0.6007, 0.3794, 0.5215], ["O", 0.2739, 0.691, 0.5974], ["Al", 0.4481, 0.4218, 0.8319], ["O", 0.8932, 0.9499, 0.874], ["O", 0.4421, 0.3534, 0.9762], ["O", 0.8656, 0.8011, 0.9509], ["Al", 0.2432, 0.4882, 0.5141], ["O", 0.3801, 0.2964, 0.816], ["Hf", 0.7074, 0.5091, 0.8261], ["Hf", 0.7569, 0.4364, 0.5427], ["Hf", 0.246, 0.0503, 0.6281], ["O", 0.989, 0.6868, 0.8689], ["O", 0.5876, 0.964, 0.5558], ["O", 0.2272, 0.556, 0.71], ["Al", 0.5107, 0.5683, 0.68], ["O", 0.8607, 0.8721, 0.8013], ["Al", 0.112, 0.0974, 0.9283], ["Hf", 0.4424, 0.3504, 0.5412], ["O", 0.2177, 0.594, 0.894], ["O", 0.009, 0.5106, 0.7048], ["O", 0.5482, 0.2305, 0.7542], ["O", 0.7356, 0.7953, 0.7395], ["O", 0.8524, 0.9276, 0.4766], ["Al", 0.3186, 0.7036, 0.9145], ["O", 0.8977, 0.0112, 0.561], ["O", 0.9905, 0.4364, 0.7774], ["O", 0.204, 0.6369, 0.512], ["Hf", 0.0752, 0.3574, 0.5662], ["O", 0.9631, 0.7497, 0.5689], ["Al", 0.9316, 0.8197, 0.849], ["Hf", 0.8722, 0.9072, 0.7358], ["O", 0.2381, 0.8068, 0.6824], ["Hf", 0.8762, 0.1779, 0.5827], ["Hf", 0.7468, 0.9986, 0.5208], ["O", 0.9175, 0.1748, 0.838], ["Al", 0.4364, 0.1817, 0.7859], ["O", 0.7491, 0.4618, 0.7611], ["O", 0.2456, 0.8403, 0.9018], ["O", 0.7799, 0.762, 0.8661], ["O", 0.76, 0.2832, 0.9124], ["O", 0.2498, 0.0446, 0.5638], ["O", 0.0821, 0.4462, 0.5077], ["O", 0.6927, 0.0296, 0.778], ["O", 0.1725, 0.3286, 0.8471], ["Hf", 0.6085, 0.3002, 0.6302], ["Hf", 0.4215, 0.0377, 0.5478], ["O", 0.5986, 0.6441, 0.8068], ["Hf", 0.8836, 0.3928, 0.7267], ["O", 0.185, 0.1901, 0.6455], ["O", 0.8366, 0.5353, 0.9364], ["O", 0.5764, 0.156, 0.668], ["O", 0.9227, 0.3496, 0.9729], ["O", 0.4139, 0.1875, 0.52], ["Hf", 0.0744, 0.0072, 0.5491], ["Al", 0.3505, 0.9305, 0.9282], ["O", 0.3131, 0.6938, 0.7636], ["Al", 0.4068, 0.6227, 0.5837], ["O", 0.7447, 0.2731, 0.7213], ["O", 0.3862, 0.5429, 0.8092], ["O", 0.7164, 0.2147, 0.5988], ["O", 0.0755, 0.8567, 0.8277], ["O", 0.582, 0.4052, 0.8083], ["Al", 0.0282, 0.1469, 0.7485], ["Al", 0.231, 0.2903, 0.7949], ["O", 0.9078, 0.064, 0.7615], ["O", 0.5153, 0.0178, 0.7281], ["O", 0.4701, 0.3029, 0.5982], ["O", 0.0405, 0.8409, 0.7342], ["Al", 0.4885, 0.0334, 0.6644], ["O", 0.461, 0.4473, 0.8864], ["O", 0.8321, 0.396, 0.4841], ["Hf", 0.909, 0.3547, 0.9087], ["O", 0.7627, 0.0244, 0.9439], ["Hf", 0.1696, 0.7908, 0.7776], ["Hf", 0.6996, 0.8161, 0.6711], ["O", 0.6168, 0.1593, 0.9836], ["O", 0.4226, 0.0431, 0.6128], ["O", 0.2709, 0.9219, 0.7519]]}, "definitions": "The barrier for holes is the channel's valence edge less the insulator's, and that for electrons is the insulator's conduction edge less the channel's. By our own rule, the glass's valence edge passes over one filled level for every 20 anions, which in oxides usually puts it 0.2 to 0.7 eV under the highest, and with nitrogen can put it further. Its conduction edge passes over up to as many empty levels that are spread over fewer than ten atoms.", "run_times": ["r²SCAN and HSE06 on the channel's crystal in our DFT code (8 atoms): 279 s on 16 vCPUs (AMD EPYC).", "melt, quench and vibrations of the glass with PET-MAD, 6 runs (110 atoms): 1,183 to 3,055 s each on 4 vCPUs (AMD EPYC, Intel Xeon).", "r²SCAN relaxation of the glass in our DFT code, 6 runs (110 atoms): 103 to 421 s each on 16 vCPUs (AMD EPYC, Intel Xeon).", "levels of the glass in our DFT code, once with HSE06 and twice with dielectric-dependent PBE0, 6 runs (110 atoms): 289 to 497 s each on 16 vCPUs (AMD EPYC).", "melt and quench of the insulator on the channel with PET-MAD, 10 runs (254 atoms): 557 to 2,826 s each on 16 vCPUs (AMD EPYC, Intel Xeon).", "r²SCAN relaxation of the stack in our DFT code, 10 runs (254 atoms): 331 to 510 s each on 16 vCPUs (AMD EPYC, Intel Xeon)."]}